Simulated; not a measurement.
{"formula": "K3YSi2O7", "space_group": "P6_3/mmc", "property": "electric field gradients and quadrupole couplings", "method": {"name": "r²SCAN", "program": "dft", "known_error": "In our tests on 74 crystals, 83 quadrupole couplings of various elements lay typically 10% from the measured ones, and within 25% four times in five, though small ones can be far off."}, "notes": ["The gradients are for atoms at rest. Vzz is the tensor's principal value of largest size. A coupling is the size of eQVzz/h, for the isotope's tabulated quadrupole moment Q (Stone, IAEA, INDC(NDS)-0833, 2021). A site's number counts its element's sites in the structure's order.", "The remaining notes are on the crystal's structure and ground state.", "The gap in r²SCAN is typically 20 to 30% too narrow, by our tests."], "structure": {"cell": {"a": 5.775, "c": 14.102}, "sites": [["K", "2b", 0, 0, 0.25], ["K", "4f", "1/3", "2/3", 0.5882], ["Y", "2a", 0, 0, 0], ["Si", "4f", "1/3", "2/3", 0.133], ["O", "2c", "1/3", "2/3", 0.25], ["O", "12k", 0.1795, 0.359, 0.0965]], "relaxed_in": "r²SCAN", "starting_structure": "a calculated one from the Materials Cloud three-dimensional crystals database, as copied in the data set Massive Atomic Diversity"}, "values": {"sites": {"K1": {"Vzz_1e21_V_per_m2": -3.65, "asymmetry": 0.0, "Vzz_axis": "along c", "isotope": "39K", "quadrupole_coupling_size_MHz": 5.33, "highest_NQR_line_MHz": 2.66}, "K2": {"Vzz_1e21_V_per_m2": 3.72, "asymmetry": 0.0, "Vzz_axis": "along c (towards a neighbouring Si)", "isotope": "39K", "quadrupole_coupling_size_MHz": 5.43, "highest_NQR_line_MHz": 2.71}, "Y": {"Vzz_1e21_V_per_m2": -1.93, "asymmetry": 0.0}, "Si": {"Vzz_1e21_V_per_m2": 2.5, "asymmetry": 0.0}, "O1": {"Vzz_1e21_V_per_m2": 8.83, "asymmetry": 0.0, "isotope": "17O", "quadrupole_coupling_size_MHz": 5.46, "highest_NQR_line_MHz": 1.64}, "O2": {"Vzz_1e21_V_per_m2": 4.16, "asymmetry": 0.06, "isotope": "17O", "quadrupole_coupling_size_MHz": 2.58, "highest_NQR_line_MHz": 0.773}}}, "ground_state": {"method": "r²SCAN", "program": "dft", "energy_above_hull_meV_per_atom": 0, "magnetic_order": "none"}, "run_times": {"this_property": ["r²SCAN single point with electric field gradients (26 atoms, 147 k-points): 13 s on 4 vCPUs (AMD EPYC)."]}}